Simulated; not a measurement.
{"formula": "Ag3PO4", "space_group": "Pmn2_1", "property": "relaxed structure and formation energy", "method": {"name": "r²SCAN", "program": "dft", "known_error": "On oxides and halides in our tests, it missed measured formation enthalpies by 0.07 eV per atom and volumes by 1% on average. Its competing phases and elements may have used any of our builds. Put on one zero, their energies agreed within 0.13 meV per atom in nine of ten, but about one magnetic run in fifty ended in another state."}, "notes": ["A learned potential took the relaxation's first steps, and DFT finished it. No distortion of lower symmetry was looked for, except any that an order of spins or orbitals brings, so the crystal may be unstable against one.", "The hull is built from a list of measured and predicted phases of these elements, in the same method. Most of those were relaxed by a learned potential and then loosely by DFT, which in a few left the potential's cell as it was.", "In our tests the cohesive energies of 22 transition metals missed by 0.4 eV per atom on average, and a compound carries its elements' errors in proportion.", "A label such as Ag1 counts that element's sites, in the structure's order.", "The formation energy is relative to fcc Ag, black P (measured enthalpies usually start from red P or else from white P, which lies higher) and O₂ molecules.", "r²SCAN puts Cu's and Ag's filled d levels too high, so such a compound's gap is typically 0.8 to 1.5 eV too narrow, and can close."], "caution": "Some of these results are doubtful; see the notes after them.", "values": {"formation_energy_eV_per_atom": -1.21, "energy_above_hull_meV_per_atom": 24, "cohesive_energy_eV_per_atom": 4.13, "band_gap_eV": 0.69, "gap_is_direct": false, "least_direct_gap_eV": 1.22, "density_g_per_cm3": 6.29, "volume_Å3_per_atom": 13.81, "magnetic_order": "none", "dimensions_of_bonding": 3, "is_polar": true, "nearest_neighbours_Å": {"P–O": 1.54, "Ag–O": 2.29}, "neighbours": {"Ag1": "4 O (2 at 2.34, 1 at 2.39 and 1 at 2.43 Å) and 2 Ag at 2.92 Å [AgO₄, with angles of 87, 107, 111 and 144°]", "Ag2": "4 O at 2.29 to 2.43 Å and 3 Ag (1 at 2.92 and 2 at 3.05 Å) [AgO₄, with angles of 88 to 129°]", "P": "4 O (1 at 1.54 and 3 at 1.55 Å)", "O1": "1 P at 1.54 Å and 3 Ag (1 at 2.39 and 2 at 2.40 Å)", "O2": "1 P at 1.55 Å and 3 Ag (2 at 2.31 and 1 at 2.43 Å)", "O3": "1 P at 1.55 Å and 3 Ag (1 at 2.29, 1 at 2.34 and 1 at 2.43 Å)"}, "lowest_mixture_of_other_formulas": [{"formula": "Ag2PO4", "space_group": "Fddd", "share_of_atoms": 0.875, "formation_energy_eV_per_atom": -1.335, "structure_is_by_analogy": true}, {"formula": "Ag", "share_of_atoms": 0.125}], "energy_above_that_mixture_meV_per_atom": -41}, "measured": ["Measured on Ag3PO4 (cubic, P-43n): density 6.37 g/cm³ (298 K).", "Measured on Ag3PO4 (P-43n): density 6.37 g/cm³.", "Measured on Ag3PO4 (cubic, P-43n): formation enthalpy -1.28 eV/atom (298 K).", "Measured on Ag3PO4 (cubic, P-43n): formation enthalpy -990 kJ/mol, or -1.28 eV/atom (298 K).", "Measured on Ag3PO4 (cubic, P-43n): formation enthalpy -990 kJ/mol (298 K).", "Measured on Ag3PO4 (P-43n): volume 13.68 Å³/atom (diffraction)."], "structure": {"cell": {"a": 6.976, "b": 5.809, "c": 5.454}, "sites": [["Ag", "2a", 0, 0.1972, 0], ["Ag", "4b", 0.2304, 0.615, 0.0356], ["P", "2a", 0, 0.8699, 0.5082], ["O", "2a", 0, 0.1296, 0.5685], ["O", "2a", 0, 0.8379, 0.2267], ["O", "4b", 0.1802, 0.7562, 0.6219]], "relaxed_in": "r²SCAN", "before_relaxation": {"source": "a calculated one from the Alexandria database", "space_group": "Pmn2_1", "cell": {"a": 7.026, "b": 5.908, "c": 5.632}, "sites": [["Ag", "2a", 0, 0.2003, 0], ["Ag", "4b", 0.2291, 0.6271, 0.0282], ["P", "2a", 0, 0.8615, 0.5064], ["O", "2a", 0, 0.1159, 0.5784], ["O", "2a", 0, 0.8425, 0.23], ["O", "4b", 0.1804, 0.7429, 0.6126]]}}, "notes_on_the_results": {"notes": ["With a gap as narrow as this crystal's, r²SCAN can put the wrong valley lowest, as it does in Ge.", "Through its 4 O, each Ag shares corners with 8 Ag (Ag–O–Ag 78 to 105°) and 4 P. Through its 4 O, P shares corners with 12 Ag.", "The crystal lies 24 meV per atom above another structure of this formula, one built by analogy with a form of Ag₃VO₄, in space group C2/c. That structure has a formation energy of −1.234 eV per atom and 13.8 Å³ per atom, and is listed with 16 atoms in its primitive cell. On its own mesh of k-points, that structure's gap is 0.8 eV in r²SCAN (a full calculation, which looks between those k-points, may find it up to 1 eV narrower, or closed).", "Another structure of this formula, a measured one (COD 1007043) in space group P-43n, lies 12 meV per atom below the crystal.", "No lower state came from starting with parallel or opposed spins.", "The band gap is indirect, from the zone-boundary point k = (0.5, 0.5, 0) to Γ. The least direct gap lies at Γ. Here k is in the reciprocal axes of the conventional cell."]}, "run_times": {"relaxation_and_ground_state": ["The learned potential PET-MAD, first guess at the structure, which DFT may not use (16 atoms): 10 s on 4 vCPUs (Intel Xeon).", "r²SCAN single point, 4 runs (16 atoms): from 17 s (72 k-points, light settings) to 24 s (200 k-points) on 4 vCPUs (AMD EPYC), summing to 87 s.", "r²SCAN single point (16 atoms, 72 k-points, spin-polarised, light settings): 15 s on 16 vCPUs (AMD EPYC).", "r²SCAN relaxation (16 atoms, 96 k-points, 8 steps): 19 s on 16 vCPUs (AMD EPYC).", "r²SCAN single point with band energies (16 atoms, 96 k-points, bands at 121 k-points): 21 s on 16 vCPUs (AMD EPYC).", "r²SCAN single point with band energies (16 atoms, 96 k-points, bands at 19 k-points): 24 s on 4 vCPUs (AMD EPYC).", "Together these used 23 vCPU-minutes."]}}